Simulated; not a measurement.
{"formula": "Sc3AlN2", "space_group": "P6_3/mmc", "property": "surface energy and work function", "of": {"face": "(0 0 0 1)", "terminations": ["Al, with Sc at 2.42 Å beneath it as cut", "Sc, with N at 1.17 Å beneath it as cut"]}, "method": {"name": "r²SCAN on a slab", "program": "dft", "known_error": "In our r²SCAN tests, work functions were 0.2 eV too low on average and up to 0.7 (37 faces of 16 crystals), and five elements' mean surface energies within 21% of measurement; compounds' are untested."}, "notes": ["The surface stress is rough: in our test on one face of a metal, it went from 0.8 to 1.9 N/m with the mesh and the thickness.", "The cut breaks 33.9 Sc–Al (3.04 Å) bonds per nm², for the two new faces together.", "The slab's two sides differ, so its energy and stress are their means, and any pair of numbers is in the order of the terminations.", "The slab is bare and stoichiometric. A learned potential (PET-OMat) chose its cut and starting positions, from which r²SCAN relaxed it, with its middle held. A reconstruction may have been missed, and no other thickness was tried."], "values": {"mean_surface_energy_J_per_m2": 1.84, "work_function_eV": [4.48, 4.58], "mean_tensile_surface_stress_averaged_over_directions_N_per_m": 1.9, "outer_atoms_move_out_from_slab_middle_A": [{"Al": -0.04}, {"Sc": 0.0}]}, "structure": {"cell": {"a": 3.196, "c": 19.712}, "sites": [["Sc", "2a", 0, 0, 0], ["Sc", "4f", "1/3", "2/3", 0.1271], ["Al", "2b", 0, 0, 0.25], ["N", "4f", "1/3", "2/3", 0.5678]], "relaxed_in": "r²SCAN", "starting_structure": "a calculated one from the Open Quantum Materials Database", "slab": {"atoms": 12, "thickness_A": 19.7, "surface_cell": {"a": 3.2, "b": 3.2, "gamma": 120.0}}}, "ground_state": {"method": "r²SCAN", "program": "dft", "energy_above_hull_meV_per_atom": 59, "magnetic_order": "none"}, "run_times": {"this_property": ["The learned potential PET-OMat, first guess at the structure, which DFT may not use (12 atoms): 8 s on 4 vCPUs (AMD EPYC).", "The learned potential PET-OMat, screening and relaxations of candidate slabs, 4 runs: from 34 s (at most 112 atoms, 1 face) to 2.9 min (at most 112 atoms, 13 faces) on 16 vCPUs (AMD EPYC), summing to 7.7 min.", "r²SCAN relaxation in a fixed cell, 2 runs (48 atoms, 24 k-points, cell with vacuum): 1.7 min (7 steps) and 2.7 min (6 steps) on 16 vCPUs (Intel Xeon).", "r²SCAN relaxation in a fixed cell (12 atoms, 144 k-points, cell with vacuum, 5 steps): 29 s on 4 vCPUs (Intel Xeon 6975P-C).", "r²SCAN single point (48 atoms, 51 k-points, cell with vacuum): 4 s on one H100 GPU.", "r²SCAN single point, 2 runs: 14 s (12 atoms, 1,224 k-points) and 2.2 min (48 atoms, 51 k-points, cell with vacuum) on 16 vCPUs.", "r²SCAN single point, 3 runs (12 atoms): from 16 s (1,156 k-points) to 64 s (1,224 k-points) on 4 vCPUs, summing to 98 s.", "Together these used 4.0 vCPU-hours and 4 s of an H100.", "These runs were for 3 cuts of its faces together."]}}